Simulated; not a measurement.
{"formula": "Ca3Pd4As4", "space_group": "Pmmm", "property": "relaxed structure and formation energy", "method": {"name": "r²SCAN", "program": "dft", "known_error": "On compounds other than oxides and halides in our tests, it missed measured formation enthalpies by 0.06 eV per atom and volumes by 1.6% on average. Its competing phases and elements may have used any of our builds. Put on one zero, their energies agreed within 0.13 meV per atom in nine of ten, but about one magnetic run in fifty ended in another state."}, "notes": ["A learned potential took the relaxation's first steps, and DFT finished it. No distortion of lower symmetry was looked for, except any that an order of spins or orbitals brings, so the crystal may be unstable against one.", "The hull is built from a list of measured and predicted phases of these elements, in the same method. Most of those were relaxed by a learned potential and then loosely by DFT, which in a few left the potential's cell as it was.", "In our tests the cohesive energies of 22 transition metals missed by 0.4 eV per atom on average, and a compound carries its elements' errors in proportion.", "The states at the Fermi level are averaged over about 0.1 eV.", "A label such as Ca1 counts that element's sites, in the structure's order.", "The formation energy is relative to fcc Ca, fcc Pd (ferromagnetic in r²SCAN, unlike the real metal; the moments lower that metal by about 10 meV per Pd atom) and black As (not its usual form)."], "structure": {"cell": {"a": 4.089, "b": 4.269, "c": 12.635}, "sites": [["Ca", "1a", 0, 0, 0], ["Ca", "2r", 0, 0.5, 0.2994], ["Pd", "1c", 0, 0, 0.5], ["Pd", "1h", 0.5, 0.5, 0.5], ["Pd", "2s", 0.5, 0, 0.1882], ["As", "2s", 0.5, 0, 0.3806], ["As", "2t", 0.5, 0.5, 0.0985]], "relaxed_in": "r²SCAN", "before_relaxation": {"source": "a calculated one, made by putting other elements into a structure from the Materials Project or the Crystallography Open Database and relaxing it with the learned potential PET-OMat", "space_group": "Pmmm", "cell": {"a": 4.153, "b": 4.277, "c": 12.732}, "sites": [["Ca", "1a", 0, 0, 0], ["Ca", "2r", 0, 0.5, 0.2979], ["Pd", "1c", 0, 0, 0.5], ["Pd", "1h", 0.5, 0.5, 0.5], ["Pd", "2s", 0.5, 0, 0.1899], ["As", "2s", 0.5, 0, 0.382], ["As", "2t", 0.5, 0.5, 0.0986]]}}, "values": {"formation_energy_eV_per_atom": -0.964, "energy_above_hull_meV_per_atom": 0, "cohesive_energy_eV_per_atom": 4.07, "band_gap_eV": 0.0, "states_at_fermi_level_per_eV_per_atom": 0.34, "unenhanced_sommerfeld_coefficient_mJ_per_K2_per_mol_of_atoms": 0.81, "density_g_per_cm3": 6.37, "volume_Å3_per_atom": 20.05, "magnetic_order": "none", "dimensions_of_bonding": 3, "is_polar": false, "nearest_neighbours_Å": {"Pd–As": 2.42, "Ca–As": 3.13, "Ca–Pd": 3.14}, "neighbours": {"Ca1": "4 Pd at 3.14 Å and 8 As at 3.21 Å", "Ca2": "6 As (4 at 3.13 and 2 at 3.26 Å) and 8 Pd (2 at 3.26, 4 at 3.27 and 2 at 3.31 Å) [CaAs₆ trigonal prism]", "Pd1": "4 As at 2.54 Å and 4 Pd at 2.96 Å [PdAs₄ square, angles 73 to 107°]", "Pd2": "4 As at 2.61 Å, 4 Pd at 2.96 Å and 4 Ca at 3.26 Å", "Pd3": "3 As (2 at 2.42 and 1 at 2.43 Å) and 2 Ca at 3.14 Å [PdAs₃ trigonal plane]", "As1": "5 Pd (1 at 2.43, 2 at 2.54 and 2 at 2.61 Å) and 4 Ca at 3.13 Å", "As2": "2 Pd at 2.42 Å, 1 As at 2.49 Å and 6 Ca (4 at 3.21 and 2 at 3.26 Å)"}, "lowest_mixture_of_other_formulas": [{"formula": "Ca5Pd6As6", "space_group": "Pmma", "share_of_atoms": 0.515, "formation_energy_eV_per_atom": -0.997, "structure_is_by_analogy": true}, {"formula": "Ca2Pd3As3", "space_group": "Immm", "share_of_atoms": 0.485, "formation_energy_eV_per_atom": -0.917, "structure_is_by_analogy": true}], "energy_above_that_mixture_meV_per_atom": -6}, "notes_on_the_results": {"notes": ["Through its 8 As, Ca1 shares faces with 4 Ca, edges with 8 Ca and 4 Pd, and corners with 8 Ca and 8 Pd. Through its 6 As, Ca2 shares faces with 2 Ca, edges with 4 Ca and 8 Pd, and corners with 8 Ca (Ca–As–Ca 135 to 142°) and 8 Pd. Through their 4 As, Pd1 and Pd2 each share edges with 4 Ca and 6 Pd, and corners with 8 Ca and 4 Pd (Pd–As–Pd 125 to 126°). Through its 3 As, Pd3 shares edges with 6 Ca, and corners with 4 Ca and 6 Pd (Pd–As–Pd 124 to 126°).", "Another structure of this formula, one from Alexandria in space group Immm, lies 20 meV per atom above the crystal.", "The relaxed crystal is itself among the listed phases, one built by analogy with a form of Sr₃Pd₄As₄.", "No lower state came from starting with parallel or opposed spins."]}, "run_times": {"relaxation_and_ground_state": ["r²SCAN single point, 7 runs (11 atoms): from 16 s (144 k-points, light settings) to 38 s (420 k-points) on 4 vCPUs (AMD EPYC), summing to 3.0 min.", "r²SCAN single point, 4 runs (22 atoms, 72 k-points, spin-polarised, light settings): 21 to 29 s each on 16 vCPUs (AMD EPYC), summing to 1.7 min.", "r²SCAN relaxation (11 atoms, 196 k-points, 5 steps): 12 s on 16 vCPUs (AMD EPYC).", "r²SCAN single point with band energies (11 atoms, 196 k-points, bands at 207 k-points): 12 s on 16 vCPUs (AMD EPYC).", "Together these used 46 vCPU-minutes."]}}